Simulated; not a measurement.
{"formula": "Li2MgSiO4", "space_group": "P2_1/c", "property": "effective masses", "method": {"name": "r²SCAN without spin–orbit coupling or phonons, as the bare bands' conductivity masses, averaged over each edge's carriers at 300 K", "program": "The DFT code and BoltzTraP2 26.3.1", "known_error": "We have no test on bands as narrow as its holes', whose masses depend strongly on the functional, and whose real carriers often hop as small polarons, while in our tests the electrons' masses of 12 semiconductors were 8% off HSE06's."}, "notes": ["A carrier's mass is the harmonic mean over directions.", "The distance to the next band is the least at one k-point, among the states within 0.1 eV of the edge.", "The remaining notes are on the crystal's structure and ground state.", "The gap in r²SCAN is typically 20 to 30% too narrow, by our tests."], "values": {"electron_mass_mₑ": 0.52, "electron_masses_by_direction_mₑ": {"along b": 0.5, "at 16° from the normal to the ab plane": 0.52, "at 16° from a": 0.53}, "electron_density_of_states_mass_mₑ": 0.51, "effective_density_of_conduction_states_at_300_K_per_cm3": 9.2e+18, "conduction_bottom_at": "Γ", "distance_to_the_next_conduction_band_eV": 1.26, "hole_mass_mₑ": 5.6, "hole_masses_by_direction_mₑ": {"along c": 2.7, "along b": 7.1, "normal to the bc plane": 45}, "hole_density_of_states_mass_mₑ": 9.3, "effective_density_of_valence_states_at_300_K_per_cm3": 7.2e+20, "valence_top_at": "Γ", "distance_to_the_next_valence_band_eV": 0.0}, "structure": {"cell": {"a": 4.982, "b": 10.675, "c": 7.974, "beta": 128.15}, "sites": [["Li", "4e", 0.0343, 0.0742, 0.2373], ["Li", "4e", 0.1884, 0.1621, 0.9969], ["Mg", "4e", 0.3089, 0.6652, 0.0005], ["Si", "4e", 0.4357, 0.0866, 0.749], ["O", "4e", 0.1054, 0.0902, 0.7473], ["O", "4e", 0.2455, 0.6605, 0.5391], ["O", "4e", 0.329, 0.1593, 0.5336], ["O", "4e", 0.4566, 0.0579, 0.2489]], "relaxed_in": "r²SCAN", "starting_structure": "a measured one from the Crystallography Open Database"}, "ground_state": {"method": "r²SCAN", "program": "dft", "energy_above_hull_meV_per_atom": 0, "magnetic_order": "none"}, "run_times": {"this_property": ["r²SCAN single point with band energies, 5 runs (32 atoms, 36 k-points): from 13 s (bands at 56 k-points) to 29 s (bands at 287 k-points) on 16 vCPUs (AMD EPYC), summing to 1.9 min.", "BoltzTraP2, band interpolation and Boltzmann transport (32 atoms, 11 bands, 546 irreducible k-points): 7 s on 4 vCPUs (AMD EPYC).", "Together these used 31 vCPU-minutes."]}}